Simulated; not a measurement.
{"material": "amorphous P₀.₉Hf₀.₁O₂.₄₅ on Ge", "family": "amorphous insulators on silicon, germanium and other cubic channels", "design": {"channel": "Ge", "host": "P", "guest": "Hf", "share": 0.1, "nitrogen": 0}, "what": "one cell of amorphous P₀.₉Hf₀.₁O₂.₄₅", "formula": "Hf3O76P28", "method": "Quenched from the melt with the learned potential PET-MAD, which also gave the vibrations, and relaxed with its cell in r²SCAN (our DFT code). The gap with vibrations is from one snapshot, so its difference from the gap at rest is noisy. A gap is at Γ. It passes over one filled level for every 20 anions, and up to as many empty ones that are spread over fewer than ten atoms. The optical permittivity is from r²SCAN in VASP.", "check_against_measurements": {"summary": "This method failed its check, against internal photoemission from one group on 12 channels and photoemission from seven groups on silicon. Between channels, a change in the insulator's conduction edge over the channel's valence edge was 0.68 eV off (root mean square), where 0.5 was allowed and predicting no change gives 0.70. A change of insulator was 0.69 eV off for electrons, against 0.64, and 0.87 for holes, against 0.92. Without silica, both were about twice as far off as predicting no change. Against internal photoemission, the conduction edges of insulators other than silica lay 0.5 eV too low on silicon, on average, and 0.5 eV too high on germanium. Barriers for holes were 0.7 eV too high on average, and Al₂O₃'s and HfO₂'s on silicon 0.9 to 2.3 eV too high. Nine of the alloy channels weren't compared, SiGe among them. The channel's gap, which the barrier for electrons subtracts, is unchecked, as are the density, the permittivity and the bonds.", "properties": {}}, "caveats": ["By our own rule, a cell is partly crystallised if its cations' strongest Bragg peak is over half a perfect crystal's. Glassy ones have 0.15 to 0.4 of it, and some lie between.", "The hybrid's gaps of these glasses can miss those of real films by about 2 eV either way. Silica's is 9.9 eV against a measured 8.9 (Afanas'ev and Stesmans, 2000)."], "quench_ps": 14.1, "partly_crystallised": false, "density_g_cm3": 2.206, "optical_permittivity_zz": 2.02, "gap_ev": {"r2scan": 5.195, "hse06": 6.282, "dielectric_dependent_pbe0": 9.714, "dielectric_dependent_pbe0_with_vibrations": 9.366}, "cations": {"Hf": {"anions_around": 6.0, "median_bond_angstrom": 2.094}, "P": {"anions_around": 4.0, "median_bond_angstrom": 1.57}}, "largest_force_left_ev_angstrom": 0.414, "structure_from_learned_potential": {"lattice_angstrom": [[12.866, 0.0, 0.0], [0.0, 12.866, 0.0], [0.0, 0.0, 12.866]], "sites_fractional": [["O", 0.0294, 0.5425, 0.4814], ["O", 0.7941, 0.0376, 0.5926], ["O", 0.6217, 0.5295, 0.5668], ["O", 0.0888, 0.4848, 0.6755], ["P", 0.0461, 0.9134, 0.123], ["P", 0.2121, 0.2581, 0.5774], ["P", 0.7657, 0.3769, 0.8354], ["P", 0.2243, 0.0515, 0.0569], ["P", 0.0773, 0.1864, 0.74], ["P", 0.3576, 0.5253, 0.5159], ["O", 0.125, 0.2777, 0.3288], ["O", 0.2969, 0.2367, 0.8693], ["O", 0.8251, 0.8693, 0.2071], ["O", 0.4067, 0.7596, 0.8926], ["O", 0.692, 0.9353, 0.7306], ["O", 0.9002, 0.6901, 0.352], ["O", 0.1914, 0.1733, 0.0372], ["P", 0.8826, 0.9487, 0.2759], ["O", 0.7396, 0.4839, 0.4133], ["O", 0.4069, 0.5974, 0.0067], ["O", 0.3025, 0.0222, 0.1303], ["O", 0.6517, 0.8879, 0.1159], ["O", 0.8993, 0.6458, 0.162], ["P", 0.7098, 0.7911, 0.4816], ["O", 0.2534, 0.8401, 0.9963], ["O", 0.9434, 0.7491, 0.8631], ["O", 0.0838, 0.842, 0.7678], ["O", 0.1141, 0.8337, 0.183], ["O", 0.6826, 0.6724, 0.4516], ["O", 0.9585, 0.2301, 0.2192], ["O", 0.9997, 0.1166, 0.6992], ["O", 0.7836, 0.7685, 0.0491], ["P", 0.5134, 0.5628, 0.6072], ["P", 0.72, 0.5642, 0.4959], ["P", 0.1537, 0.1642, 0.3729], ["O", 0.2576, 0.565, 0.5615], ["O", 0.9379, 0.5116, 0.2991], ["O", 0.2057, 0.1791, 0.4854], ["O", 0.2454, 0.6826, 0.1765], ["P", 0.9987, 0.247, 0.3228], ["O", 0.5262, 0.7541, 0.0519], ["P", 0.0387, 0.3835, 0.6456], ["O", 0.2457, 0.0457, 0.9318], ["O", 0.1842, 0.1893, 0.6767], ["O", 0.798, 0.2585, 0.8119], ["O", 0.6685, 0.8678, 0.4119], ["O", 0.3659, 0.473, 0.4171], ["P", 0.733, 0.1558, 0.8355], ["P", 0.7294, 0.8015, 0.1512], ["O", 0.5647, 0.6494, 0.8979], ["O", 0.4483, 0.6268, 0.5278], ["P", 0.2928, 0.7985, 0.8996], ["P", 0.1906, 0.7913, 0.7499], ["O", 0.2172, 0.7119, 0.8432], ["O", 0.9942, 0.3924, 0.9663], ["P", 0.6121, 0.6707, 0.7904], ["O", 0.8146, 0.0648, 0.8015], ["O", 0.7877, 0.3942, 0.957], ["P", 0.7513, 0.0394, 0.6961], ["O", 0.5191, 0.9158, 0.6291], ["O", 0.8714, 0.4375, 0.8092], ["P", 0.9333, 0.7782, 0.4294], ["O", 0.0444, 0.3076, 0.742], ["O", 0.8909, 0.5633, 0.9615], ["O", 0.8314, 0.0379, 0.3196], ["O", 0.8187, 0.5713, 0.5572], ["P", 0.9689, 0.7778, 0.7513], ["P", 0.47, 0.6844, 0.9757], ["O", 0.493, 0.9435, 0.0136], ["O", 0.0751, 0.6832, 0.0632], ["Hf", 0.9056, 0.4612, 0.451], ["O", 0.0682, 0.6583, 0.2583], ["O", 0.6739, 0.7908, 0.5997], ["O", 0.4337, 0.4725, 0.6117], ["P", 0.1376, 0.7076, 0.1604], ["P", 0.5238, 0.8788, 0.1026], ["O", 0.3066, 0.3174, 0.588], ["Hf", 0.9229, 0.7087, 0.0118], ["P", 0.2212, 0.1684, 0.9156], ["P", 0.9021, 0.4491, 0.9346], ["O", 0.8331, 0.7887, 0.4977], ["O", 0.6706, 0.1315, 0.728], ["O", 0.9761, 0.8641, 0.046], ["O", 0.5835, 0.7882, 0.7677], ["P", 0.9522, 0.6203, 0.2607], ["O", 0.0315, 0.1434, 0.3913], ["O", 0.0267, 0.7535, 0.492], ["P", 0.6086, 0.8665, 0.6749], ["O", 0.8983, 0.8461, 0.6957], ["O", 0.2036, 0.7456, 0.6447], ["O", 0.6677, 0.4065, 0.7884], ["O", 0.6945, 0.7223, 0.2235], ["Hf", 0.102, 0.6206, 0.5858], ["O", 0.9449, 0.8787, 0.3642], ["O", 0.6806, 0.1526, 0.9343], ["O", 0.9842, 0.9762, 0.2076], ["O", 0.008, 0.6781, 0.696], ["O", 0.9412, 0.3204, 0.3966], ["O", 0.7174, 0.6378, 0.7702], ["O", 0.2775, 0.8687, 0.7927], ["O", 0.1111, 0.1666, 0.8557], ["O", 0.1113, 0.9999, 0.07], ["O", 0.5249, 0.6147, 0.7133], ["O", 0.1085, 0.3248, 0.5611], ["O", 0.933, 0.3891, 0.5974], ["O", 0.2121, 0.0911, 0.3114], ["O", 0.4759, 0.8706, 0.2053]]}, "structure_after_r2scan": {"lattice_angstrom": [[12.338, 1.129, -0.578], [1.129, 12.342, 0.321], [-0.578, 0.321, 13.091]], "sites_fractional": [["O", 0.0446, 0.5561, 0.4844], ["O", 0.7818, 0.0599, 0.5662], ["O", 0.6467, 0.5395, 0.5691], ["O", 0.14, 0.5088, 0.6854], ["P", 0.0356, 0.8968, 0.1105], ["P", 0.27, 0.1916, 0.6468], ["P", 0.7456, 0.398, 0.8179], ["P", 0.1831, 0.051, 0.1344], ["P", 0.117, 0.2049, 0.7969], ["P", 0.3739, 0.5469, 0.5082], ["O", 0.161, 0.1816, 0.3834], ["O", 0.2553, 0.2889, 0.0155], ["O", 0.7984, 0.883, 0.1606], ["O", 0.3918, 0.7026, 0.8843], ["O", 0.6083, 0.0119, 0.6377], ["O", 0.9143, 0.7074, 0.3182], ["O", 0.1174, 0.1754, 0.1016], ["P", 0.8428, 0.9694, 0.224], ["O", 0.7634, 0.4812, 0.4224], ["O", 0.5367, 0.5372, 0.9561], ["O", 0.2101, 0.0131, 0.2406], ["O", 0.6136, 0.883, 0.0587], ["O", 0.9177, 0.6282, 0.1476], ["P", 0.7021, 0.8074, 0.4498], ["O", 0.2592, 0.8019, 0.0129], ["O", 0.9503, 0.7315, 0.8501], ["O", 0.0431, 0.8662, 0.7619], ["O", 0.1041, 0.8039, 0.1863], ["O", 0.6816, 0.6831, 0.4436], ["O", 0.9783, 0.18, 0.2631], ["O", 0.0233, 0.1679, 0.7463], ["O", 0.7822, 0.7651, 0.0176], ["P", 0.5316, 0.5858, 0.6024], ["P", 0.7383, 0.5678, 0.4976], ["P", 0.1677, 0.0855, 0.4724], ["O", 0.2666, 0.6035, 0.5411], ["O", 0.9532, 0.5037, 0.3095], ["O", 0.1788, 0.1516, 0.575], ["O", 0.2734, 0.6446, 0.1936], ["P", 0.025, 0.1973, 0.3647], ["O", 0.5171, 0.7211, 0.0434], ["P", 0.1204, 0.394, 0.6744], ["O", 0.2716, 0.0723, 0.0564], ["O", 0.235, 0.1606, 0.7571], ["O", 0.7626, 0.271, 0.795], ["O", 0.6516, 0.8824, 0.3648], ["O", 0.3841, 0.4698, 0.4291], ["P", 0.6701, 0.1976, 0.7768], ["P", 0.7178, 0.8022, 0.11], ["O", 0.5881, 0.7091, 0.8707], ["O", 0.4554, 0.6427, 0.5057], ["P", 0.2843, 0.7794, 0.9097], ["P", 0.1632, 0.8072, 0.7589], ["O", 0.1946, 0.7134, 0.8492], ["O", 0.9881, 0.3412, 0.9658], ["P", 0.6306, 0.7117, 0.7643], ["O", 0.7437, 0.0768, 0.7667], ["O", 0.7725, 0.4052, 0.9386], ["P", 0.7068, 0.0788, 0.6442], ["O", 0.4682, 0.8977, 0.5679], ["O", 0.8633, 0.4275, 0.7998], ["P", 0.9271, 0.7956, 0.3964], ["O", 0.1141, 0.3363, 0.7841], ["O", 0.9022, 0.545, 0.9514], ["O", 0.7766, 0.0745, 0.236], ["O", 0.844, 0.5693, 0.5613], ["P", 0.9401, 0.7928, 0.7446], ["P", 0.5111, 0.656, 0.9476], ["O", 0.433, 0.8995, 0.9452], ["O", 0.0972, 0.6512, 0.066], ["Hf", 0.9437, 0.4541, 0.4632], ["O", 0.0944, 0.6171, 0.2585], ["O", 0.6756, 0.8312, 0.5625], ["O", 0.4595, 0.4982, 0.6198], ["P", 0.1562, 0.6723, 0.1679], ["P", 0.4838, 0.8617, 0.0508], ["O", 0.3843, 0.1577, 0.6321], ["Hf", 0.9355, 0.6908, 0.9971], ["P", 0.2021, 0.1949, 0.0186], ["P", 0.8981, 0.4284, 0.9253], ["O", 0.8338, 0.7892, 0.4688], ["O", 0.6398, 0.2032, 0.6531], ["O", 0.9752, 0.8525, 0.0242], ["O", 0.6008, 0.8381, 0.7301], ["P", 0.9699, 0.6065, 0.2543], ["O", 0.0361, 0.0953, 0.453], ["O", 0.0339, 0.7786, 0.4608], ["P", 0.5763, 0.8983, 0.6176], ["O", 0.838, 0.869, 0.7118], ["O", 0.1887, 0.7698, 0.6563], ["O", 0.6446, 0.4606, 0.7641], ["O", 0.7039, 0.7219, 0.1896], ["Hf", 0.1061, 0.6487, 0.5784], ["O", 0.8969, 0.9076, 0.3351], ["O", 0.5846, 0.2135, 0.8451], ["O", 0.9579, 0.9729, 0.1758], ["O", 0.9881, 0.7104, 0.6679], ["O", 0.9794, 0.302, 0.4159], ["O", 0.7416, 0.6576, 0.7524], ["O", 0.2468, 0.8754, 0.8143], ["O", 0.1402, 0.1691, 0.9129], ["O", 0.1092, 0.9761, 0.0705], ["O", 0.5368, 0.6663, 0.6872], ["O", 0.2287, 0.3235, 0.6367], ["O", 0.0218, 0.3805, 0.6043], ["O", 0.2398, 0.98, 0.4767], ["O", 0.4375, 0.8842, 0.1473]]}, "run_times": ["r²SCAN and HSE06 on the channel's crystal in our DFT code (8 atoms): 44 s on 16 vCPUs (Intel Xeon).", "melt, quench and vibrations of the glass with PET-MAD, 6 runs (107 atoms): 2,508 to 2,619 s each on 4 vCPUs (AMD EPYC).", "r²SCAN relaxation of the glass in our DFT code, 6 runs (107 atoms): 429 to 899 s each on 16 vCPUs (AMD EPYC, Intel Xeon).", "levels of the glass in our DFT code, once with HSE06 and twice with dielectric-dependent PBE0, 6 runs (107 atoms): 278 to 500 s each on 16 vCPUs (AMD EPYC, Intel Xeon).", "melt and quench of the insulator on the channel with PET-MAD, 10 runs (242 atoms): 1,237 to 1,481 s each on 16 vCPUs (AMD EPYC).", "r²SCAN relaxation of the stack in our DFT code, 10 runs (242 atoms): 450 to 1,274 s each on 16 vCPUs (AMD EPYC, Intel Xeon)."]}